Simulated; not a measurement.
{"formula": "LaPd2Al3", "space_group": "P6/mmm", "property": "plasma frequency and Fermi velocity", "method": {"name": "r²SCAN", "program": "The DFT code and BoltzTraP2 26.3.1", "known_error": "In our tests on 28 metals, its plasma frequencies missed the measured ones by 13% in the median and were mostly too high, most of all in the magnets Fe and FeSn, at 1.7 and 2.6 times the measured."}, "notes": ["BoltzTraP2 interpolated the bands from 396 irreducible k-points. The sums over the Fermi surface are at 300 K, without spin–orbit coupling. The plasma frequency is Drude's, unscreened. All electrons are taken to have one mean free path λ, which isn't calculated. Correlations that make electrons heavier are left out."], "caution": "The crystal's structure or ground state is in some doubt; see the notes after the results.", "values": {"plasma_frequency_eV": 5.42, "rms_fermi_velocity_1e5_m_per_s": 6.9, "resistivity_times_mean_free_path_1e-16_ohm_m2": 12.4, "lowest_plasma_frequency_eV": 5.04, "highest_plasma_frequency_eV": 5.6, "resistivity_times_mean_free_path_along_best_axis_1e-16_ohm_m2": 11.2, "resistivity_times_mean_free_path_along_worst_axis_1e-16_ohm_m2": 15.8}, "structure": {"cell": {"a": 5.499, "c": 4.258}, "sites": [["La", "1a", 0, 0, 0], ["Pd", "2c", "1/3", "2/3", 0], ["Al", "3g", 0.5, 0, 0.5]], "relaxed_in": "r²SCAN", "starting_structure": "a measured one from the Crystallography Open Database"}, "ground_state": {"method": "r²SCAN", "program": "dft", "energy_above_hull_meV_per_atom": 0, "magnetic_order": "none"}, "notes_on_the_results": {"notes": ["The plasma frequency is 5.60 eV in the ab plane and 5.04 along c, with a root mean square of 5.42.", "The resistivity times λ is 11.2 × 10⁻¹⁶ Ω m² in the ab plane and 15.8 along c, with a harmonic mean of 12.4.", "The remaining notes are on the crystal's structure and ground state.", "Learned potentials relaxed some other structures of this formula and put them higher, and DFT didn't calculate them, so one may still be lower."]}, "run_times": {"this_property": ["r²SCAN single point with band energies, 4 runs (6 atoms, 441 k-points): from 4 s (bands at 72 k-points) to 8 s (bands at 320 k-points) on 4 vCPUs (AMD EPYC), summing to 26 s.", "r²SCAN single point with band energies (6 atoms, 441 k-points, bands at 396 k-points): 9 s on 16 vCPUs (AMD EPYC).", "BoltzTraP2, band interpolation and Boltzmann transport, 3 runs (6 atoms, 5 bands): from 10 s (72 irreducible k-points) to 13 s (396 irreducible k-points) on 4 vCPUs (Intel Xeon), summing to 36 s.", "Together these used 6.5 vCPU-minutes."]}}